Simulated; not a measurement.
{"formula": "Y5FeAu2", "space_group": "Pbam", "property": "relaxed structure and formation energy", "method": {"name": "r²SCAN", "program": "our DFT code", "known_error": "On magnetic metals in our tests, it missed measured formation enthalpies by 0.08 eV per atom and volumes by 2% on average. Its competing phases and elements may have used any of our builds. Put on one zero, their energies agreed within 0.13 meV per atom in nine of ten, but about one magnetic run in fifty ended in another state."}, "notes": ["A learned potential took the relaxation's first steps, and DFT finished it. No distortion of lower symmetry was looked for, except any that an order of spins or orbitals brings, so the crystal may be unstable against one.", "The values with spin–orbit coupling rest on a further run, with no atom moved and the spins started along c. All the others leave it out. In our tests on six compounds, our DFT code and VASP differed by 0.01 eV per atom on average in the coupling's effect on the formation energy.", "The hull is built from a list of measured and predicted phases of these elements, in the same method. Most of those were relaxed by a learned potential and then loosely by DFT, which in a few left the potential's cell as it was.", "In our tests the cohesive energies of 22 transition metals missed by 0.4 eV per atom on average, and a compound carries its elements' errors in proportion.", "The states at the Fermi level are averaged over about 0.1 eV.", "A label such as Y1 counts that element's sites, in the structure's order.", "The formation energy is relative to hcp Y (ferromagnetic in r²SCAN, unlike the real metal; the moments lower that metal by about 40 meV per Y atom), ferromagnetic bcc Fe and fcc Au.", "Our list of phases has no other structure of this formula, so none was compared.", "r²SCAN puts the magnetic metals Cr, Fe and Co too low in energy beside many of their compounds, so one that has been made can seem unstable, most of all where that element is among its competing phases. In our tests, the formation energies of CoSb, Co₂P, Zr₂Co, HfCo₂, FeGe, FeSi and Cr₃Si lay about 0.1 to 0.2 eV per atom above measured ones, but those of Pt's alloys with Cr or Fe (CrPt₃, FePt, FePt₃ and Fe₃Pt) lay about as far below.", "r²SCAN can give a metal moments that are too large, or that the real one lacks, and can choose the wrong order."], "values": {"formation_energy_eV_per_atom": -0.394, "energy_above_hull_meV_per_atom": 141, "cohesive_energy_eV_per_atom": 4.41, "band_gap_eV": 0.0, "states_at_fermi_level_per_eV_per_atom": 0.86, "unenhanced_sommerfeld_coefficient_mJ_per_K2_per_mol_of_atoms": 2.02, "density_g_per_cm3": 7.31, "volume_Å3_per_atom": 25.4, "magnetic_order": "antiferromagnetic", "kind_of_order_is_decided_in_this_method": true, "net_moment_μB_per_formula_unit": 0.0, "formation_energy_with_spin_orbit_eV_per_atom": -0.418, "band_gap_with_spin_orbit_eV": 0.0, "states_at_fermi_level_with_spin_orbit_per_eV_per_atom": 0.81, "dimensions_of_bonding": 3, "is_polar": false, "nearest_neighbours_Å": {"Y–Fe": 2.6, "Y–Au": 2.92}, "neighbours": {"Y1": "4 Au at 2.92 Å and 6 Y (4 at 3.56 and 2 at 3.70 Å)", "Y2": "1 Fe at 2.60 Å, 4 Au (2 at 3.14 and 2 at 3.20 Å) and 8 Y at 3.63 to 3.90 Å", "Y3": "2 Fe at 2.71 Å (96° apart), 2 Au at 3.03 and 3.41 Å and 7 Y at 3.56 to 3.70 Å", "Fe": "6 Y (2 at 2.60 and 4 at 2.71 Å) [octahedron, angles 84 to 96°]", "Au": "8 Y at 2.92 to 3.41 Å"}, "lowest_mixture_of_other_formulas": [{"formula": "Y2Au", "space_group": "Pnma", "share_of_atoms": 0.75, "formation_energy_eV_per_atom": -0.709, "structure_is_from": "the Materials Project"}, {"formula": "Y6Fe23", "space_group": "Fm-3m", "share_of_atoms": 0.158, "formation_energy_eV_per_atom": -0.017, "structure_is_from": "the Materials Project"}, {"formula": "Y", "share_of_atoms": 0.092}], "energy_above_that_mixture_meV_per_atom": 141}, "structure": {"cell": {"a": 8.57, "b": 11.806, "c": 4.017}, "sites": [["Y", "2a", 0, 0, 0], ["Y", "4g", 0.1553, 0.3106, 0], ["Y", "4h", 0.1777, 0.5849, 0.5], ["Fe", "2c", 0, 0.5, 0], ["Au", "4h", 0.0554, 0.8253, 0.5]], "relaxed_in": "r²SCAN", "before_relaxation": {"source": "a guess, made by putting other elements into a known structure and scaling its cell", "space_group": "Pbam", "cell": {"a": 8.565, "b": 11.711, "c": 3.992}, "sites": [["Y", "2a", 0, 0, 0], ["Y", "4g", 0.1437, 0.3002, 0], ["Y", "4h", 0.1782, 0.5789, 0.5], ["Fe", "2c", 0, 0.5, 0], ["Au", "4h", 0.0723, 0.8243, 0.5]]}}, "run_times": {"relaxation_and_ground_state": ["The learned potential PET-OMat, first guess at the structure, which DFT may not use (16 atoms): 12 s on 4 vCPUs (AMD EPYC).", "Our DFT code, r²SCAN single point, 2 runs (16 atoms): 38 s (120 k-points, light settings) and 51 s (24 k-points, spin-polarised) on 4 vCPUs (Intel Xeon).", "Our DFT code, r²SCAN single point, 18 runs (spin-polarised): from 16 s (16 atoms, 144 k-points, light settings) to 5.0 min (32 atoms, 108 k-points) on 16 vCPUs (Intel Xeon), summing to 27 min.", "Our DFT code, r²SCAN relaxation (16 atoms, 120 k-points, spin-polarised, 6 steps): 1.7 min on 16 vCPUs (Intel Xeon).", "Our DFT code, r²SCAN single point with band energies (32 atoms, 108 k-points, bands at 87 k-points, spin-polarised): 7.0 min on 16 vCPUs (Intel Xeon).", "Our DFT code, r²SCAN single point with density of states (32 atoms, 24 k-points, 192-point k-mesh for the density of states, spin-polarised): 2.6 min on 16 vCPUs (Intel Xeon).", "Our DFT code, r²SCAN+SOC single point with density of states (32 atoms, 24 k-points, 192-point k-mesh for the density of states): 11 min on 16 vCPUs (Intel Xeon).", "Together these used 13 vCPU-hours."]}}